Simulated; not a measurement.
{"formula": "YbV(AsO4)2", "space_group": "C2/m", "property": "band gap", "method": {"name": "HSE06, without phonons or spin–orbit coupling", "program": "dft", "known_error": "In our tests on 44 magnetic insulators of 3d metals, HSE06 missed the measured gap, mostly an edge of absorption, by 0.7 eV on average, and was usually too wide."}, "notes": ["The least direct gap is taken within one spin.", "HSE06's band edges were sought on its k-mesh, at points where the ground state's bands lie at or near their edges, and where its own levels pointed to a narrower gap. So a place that symmetry doesn't fix is usually taken from those bands, and is only rough.", "HSE06 can hold up moments and open a false gap in a compound that is really a metal, as many with one d electron or a mixed valence are.", "HSE06 with spin–orbit coupling isn't set up here for magnets.", "Spin–orbit coupling, which is left out, splits a partly filled f shell, and may change this gap markedly.", "Coordinates of k are in the reciprocal axes of the conventional cell.", "The remaining notes are on the crystal's structure and ground state.", "r²SCAN binds trivalent Yb too weakly, by about 0.6 eV for each Yb atom beyond its usual error, and divalent YbCl₂ by 0.4, in our tests against measurement. It also puts Yb's filled 4f levels too high, which narrows the gap of a compound of divalent Yb or closes it.", "r²SCAN+U can choose the wrong magnetic order, or give one to a crystal that really has none."], "caution": "The crystal's structure or ground state is in some doubt; see the notes after the results.", "values": {"band_gap_eV": 1.98, "gap_type": "indirect, but nearly direct", "valence_top_at": "zone-boundary point k = (0, 0, 0.5)", "conduction_bottom_at": "near k = (0, 0.33, 0)", "least_direct_gap_eV": 2.01, "least_direct_gap_at": "zone-boundary point k = (0, 0, 0.5)", "band_gap_with_spin_orbit_eV": null, "sizes_of_the_largest_moments_within_atomic_spheres_μB": {"V": 1.49, "Yb": 0.98}}, "structure": {"cell": {"a": 8.027, "b": 5.529, "c": 6.858, "beta": 91.59}, "sites": [["Yb", "2a", 0, 0, 0], ["V", "2c", 0, 0, 0.5], ["As", "4i", 0.3622, 0, 0.7308], ["O", "4i", 0.2362, 0, 0.5313], ["O", "4i", 0.2741, 0, 0.9472], ["O", "8j", 0.0183, 0.2441, 0.2758]], "relaxed_in": "r²SCAN+U (U = 1 eV on V)", "starting_structure": "a calculated one from the Alexandria database"}, "ground_state": {"method": "r²SCAN+U", "program": "dft", "energy_above_hull_meV_per_atom": 36, "band_gap_eV": 0.0, "band_gap_with_spin_orbit_eV": 0.0, "magnetic_order": "ferrimagnetic", "kind_of_order_is_decided_in_this_method": false}, "notes_on_the_results": {"notes": ["Both edges belong to the majority spin.", "The structure was relaxed as a metal's, since r²SCAN+U leaves it no gap.", "The remaining notes are on the crystal's structure and ground state.", "The magnetic order is undecided, since the lowest states are too close to rank with confidence.", "The ground state's Fermi level lies about 0.1 eV below a gap of about 1.3 eV, with 1 hole between them for every 12 atoms.", "The crystal comes out as a metal with its U, which suits insulators: a U favours moments, and an order of charges or orbitals that would open a gap can be missed."]}, "run_times": {"this_property": ["HSE06 single point with band energies, 2 runs (12 atoms, 108 k-points, spin-polarised): 10 min (bands at 5 k-points) and 11 min (bands at 11 k-points) on 16 vCPUs (Intel Xeon)."]}}